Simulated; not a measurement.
{"formula": "Ca3Pt7Au2", "space_group": "R-3m", "property": "orbital make-up of the electronic states", "method": {"name": "r²SCAN, with Löwdin's projections of the states", "program": "our DFT code", "known_error": "In our tests on 61 crystals, our DFT code and VASP agreed within 0.05 eV on a centre and 1 point on a share nine times in ten, but another choice of orbitals often changes a share by 10 to 60% of itself, and typically moves a centre by 0.1 eV, or by 0.3 for an early metal's d and 0.7 for a metal's p."}, "notes": ["Our DFT code projects the states on free atoms' orbitals, made orthogonal by Löwdin's method, and our own script averages over energy, so counts and shares are approximate.", "A shell's centre is the mean energy of the middle 80% of its filled states, over all its element's atoms, and its marks are the means around their 10% and 90% points. Its count includes its share of the bonds, so a formally empty shell has one too.", "Energies are from the Fermi level, and states are counted down to −12 eV. A shell may have gaps between its marks, so its centre is a mean and needn't be a level. Weight in a distant band can pull a mark far out, and the centre too.", "Densities of states are of both spins, and are converged to about 5%, except beside narrow peaks and in dips. Those at the Fermi level are averaged over about 0.1 eV, so beside a steep edge they take in its tail.", "The rest of the states lies in shells that aren't named, such as most elements' outer s, or in no orbital, as between the atoms. Most metals' empty p shells aren't projected on, so their neighbours' counts and shares take in part of that weight.", "The empty d shell of Ca is projected on for the shares, and not for the counts.", "The d shell of Ca is wide enough to take in part of the neighbours' states, so its weight at the Fermi level can be too high.", "These states are calculated without spin–orbit coupling, which would split Au 5d and Pt 5d."], "structure": {"cell": {"a": 5.41, "c": 26.742}, "sites": [["Ca", "3a", 0, 0, 0], ["Ca", "6c", 0, 0, 0.1414], ["Pt", "3b", 0, 0, 0.5], ["Pt", "18h", 0.1649, 0.8351, 0.247], ["Au", "6c", 0, 0, 0.3331]], "relaxed_in": "r²SCAN", "starting_structure": "a calculated one from the Alexandria database"}, "values": {"filled_shells": {"Pt 5d": {"electrons_per_atom": 9.1, "centre_eV": -3.24, "lower_mark_eV": -5.6, "upper_mark_eV": -1.2}, "Au 5d": {"electrons_per_atom": 9.7, "centre_eV": -4.64, "lower_mark_eV": -6.1, "upper_mark_eV": -2.4}}, "states_at_the_fermi_level_per_eV_per_atom": 0.62, "mean_states_per_eV_per_atom_in_ranges_from_the_fermi_level": {"−1.5 to 0 eV": 0.67, "−0.3 to 0 eV": 0.54, "0 to 0.3 eV": 0.59, "0 to 1.5 eV": 0.41}, "shares_at_the_fermi_level_percent": {"Pt 5d": 67, "Ca 3d": 7, "Au 5d": 4, "the rest": 22}, "states_at_the_fermi_level_per_eV_per_atom_of_its_element": {"Ca 3d": 0.17, "Pt 5d": 0.71, "Au 5d": 0.15}}, "ground_state": {"method": "r²SCAN", "program": "our DFT code", "energy_above_hull_meV_per_atom": 0, "magnetic_order": "none"}, "notes_on_the_results": {"notes": ["Within 1.5 eV of the Fermi level the density of states, per eV and atom and averaged over about 0.1 eV, is highest (1.38) at −1.30 eV. Within 1.5 eV of the Fermi level it is lowest (0.26) at −0.60 eV."]}, "run_times": {"this_property": ["Our DFT code, r²SCAN single point with density of states, 2 runs (12 atoms, 8×8×8 k-mesh, 14×14×14 k-mesh for the density of states): 36 to 42 s each on 16 vCPUs (AMD EPYC).", "Of these, the runs added for the analysis of the shells (methods run: r²SCAN) used 9.6 vCPU-minutes.", "Of these, the runs added for the analysis of the Fermi level (methods run: r²SCAN) used 11 vCPU-minutes.", "A calculation may also rest on runs that weren't added for it."]}}